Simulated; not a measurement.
{"material": "amorphous As₈Se₉₂", "family": "infrared chalcogenide glasses", "design": {"base": "Se", "second": "As", "second_percent": 8, "third": null, "third_percent": 0, "fourth": null, "fourth_percent": 0}, "nominal_atomic_percent": {"As": 8.0, "Se": 92.0}, "method": "One cell of this glass, which learned potentials quenched from the melt and DFT then relaxed. One cell's values scatter about the glass's. The melts were cooled under a load, which was chosen to bring six trial glasses near their measured densities. So fast a quench leaves more disorder than a real glass has, and the composition may really crystallise or unmix. VASP then calculated the cells in r²SCAN+rVV10 at one k-point, without spin. A learned potential proposes how the ions follow a strain or a field, and directions in which it slides are pinned. That can leave one cell's modulus a fifth too high. The moduli are Voigt's averages, an upper bound. Neighbours are counted within 0.4 Å of the sum of their covalent radii but not across four-membered rings, and their means are over the atoms. The mean bond length averages each kind of bond's median. The formation energy is from the elements' crystals and molecules, with no correction. The electrons' responses are plain r²SCAN's. The spectrum is of independent electrons on a finer mesh, with the empty bands raised by HSE06's shift. Tauc's line is fitted where α is 100,000 to 400,000 per cm. The index is at 1550 nm, from that spectrum alone. The index leaves out the defects' absorption, below the Tauc gap or under 0.25 eV in r²SCAN. A nearly gapless cell's index can be a fifth from the others'.", "check_against_measurements": {"summary": "Against measurements on chalcogenide films and glasses, this method's mean error, and its root-mean-square error in a change, were: density 3% low and 4% (32 cases, and 1 with no value); Young's modulus 14% low and 20% (32 cases); index 7% high and 11% (18 cases); dielectric constant κ 4% high and 24% (8 cases, and 2 with no value); Tauc gap 22% low and 29% (27 cases). Over amorphous materials of all sorts, they were 1% high and 2% for 50 bond lengths, and 1% high and 13% for 53 coordination numbers. Between like materials the Tauc gap did no better than predicting no change. There were too few cases to judge dielectric constant κ. No formation energy or thermal conductivity was compared.", "properties": {"density": {"bar": "met", "least_change_taken_as_resolved": "10%"}, "Young's modulus": {"bar": "missed, with an error in a change of 20%, against a bar of 13% and 44% for predicting no change", "least_change_taken_as_resolved": "22%"}, "refractive index": {"bar": "missed, with an error in a change of 11%, against a bar of 3.5% and 22% for predicting no change", "least_change_taken_as_resolved": "13%"}, "mean bond length": {"bar": "missed, with an error in a change of 2.7% among films, against a bar of 2% and 22% for predicting no change", "least_change_taken_as_resolved": "4%"}, "mean coordination number": {"bar": "missed, with an error in a change of 13% (15% among films), against a bar of 10% and 69% for predicting no change", "least_change_taken_as_resolved": "17%"}}, "failed": {"Tauc gap, between like materials": "an error in a change of 29%, against a bar of 9% and 24% for predicting no change"}}, "atoms_in_the_cell": {"As": 8, "Se": 92}, "density_g_per_cm3": 4.353, "youngs_modulus_gpa": 14.664, "mean_coordination": 2.08, "mean_bond_length_angstrom": 2.374, "formation_energy_ev_per_atom": 0.065, "bulk_modulus_gpa": 12.013, "shear_modulus_gpa": 5.655, "failures": [], "structure_from_the_learned_potential": {"cubic_cell_side_angstrom": 14.519, "positions_angstrom": {"As": [[5.705, 12.387, 4.438], [2.048, 2.009, 4.524], [14.011, 8.557, 3.207], [12.393, 12.525, 0.149], [0.727, 13.198, 4.615], [6.245, 8.334, 7.757], [9.047, 13.822, 10.911], [12.63, 12.547, 10.444]], "Se": [[3.185, 13.661, 0.313], [7.39, 5.237, 13.841], [11.889, 2.129, 9.658], [0.413, 2.87, 11.676], [8.88, 14.014, 1.083], [6.015, 9.853, 11.877], [1.473, 13.481, 10.368], [6.057, 11.685, 1.077], [14.199, 13.715, 13.689], [0.866, 6.564, 9.643], [3.325, 12.567, 9.287], [13.548, 1.119, 8.319], [13.179, 11.516, 6.933], [5.998, 3.062, 2.409], [5.521, 3.299, 6.59], [13.118, 3.897, 10.668], [5.698, 11.815, 6.8], [11.62, 1.474, 0.922], [3.855, 8.577, 13.696], [2.128, 3.49, 8.137], [9.405, 3.534, 5.421], [4.303, 4.622, 3.201], [8.201, 1.542, 10.846], [11.577, 9.891, 6.488], [3.165, 9.774, 3.465], [11.767, 11.815, 3.551], [11.684, 1.367, 3.269], [5.36, 0.195, 4.954], [2.736, 5.358, 11.937], [9.393, 1.865, 3.844], [3.995, 0.829, 11.694], [2.404, 10.391, 12.856], [8.661, 14.132, 7.028], [7.709, 1.25, 0.054], [10.135, 9.79, 1.378], [3.063, 9.135, 8.131], [12.756, 14.44, 11.988], [0.213, 3.354, 5.446], [0.757, 0.512, 3.078], [10.662, 5.865, 8.868], [14.068, 6.197, 3.664], [11.356, 10.878, 11.624], [5.028, 1.798, 8.275], [10.864, 6.953, 5.462], [4.655, 13.551, 13.042], [6.875, 13.032, 10.324], [0.241, 11.524, 10.856], [12.654, 3.484, 0.257], [3.407, 12.116, 3.582], [1.02, 7.961, 7.801], [7.913, 8.206, 5.989], [0.429, 6.349, 0.211], [13.51, 6.849, 12.898], [9.228, 4.758, 0.699], [3.323, 4.288, 6.233], [12.46, 13.22, 5.297], [10.733, 6.387, 14.418], [4.181, 7.234, 11.817], [13.611, 11.676, 2.057], [2.445, 11.535, 7.388], [13.05, 1.921, 6.154], [12.57, 10.362, 13.572], [10.183, 13.743, 8.758], [6.409, 7.158, 4.514], [2.01, 11.494, 0.282], [8.089, 12.081, 14.518], [9.085, 2.214, 12.917], [7.804, 9.023, 13.305], [3.686, 3.996, 13.637], [9.262, 5.25, 10.656], [0.18, 8.129, 11.361], [13.11, 6.285, 5.788], [5.261, 2.681, 12.53], [4.576, 7.961, 6.097], [6.162, 6.134, 8.722], [1.537, 14.125, 6.548], [6.505, 9.704, 2.43], [8.046, 11.928, 6.48], [0.939, 8.383, 1.275], [7.357, 10.731, 10.157], [3.903, 3.384, 9.678], [9.895, 5.438, 4.017], [2.302, 3.618, 2.642], [5.012, 1.013, 2.707], [11.281, 7.738, 1.744], [11.463, 7.942, 9.579], [1.273, 9.34, 4.767], [6.872, 7.386, 0.166], [7.525, 6.795, 10.54], [8.671, 10.135, 3.199], [0.309, 3.052, 14.127], [10.227, 9.574, 8.397]]}}, "structure_relaxed_by_dft": {"cubic_cell_side_angstrom": 14.423, "positions_angstrom": {"As": [[5.733, 12.614, 3.984], [1.993, 2.19, 4.441], [13.796, 8.595, 3.464], [11.958, 12.005, 0.578], [1.272, 12.999, 4.517], [6.543, 7.764, 8.113], [9.005, 13.644, 10.518], [12.394, 12.626, 10.832]], "Se": [[2.828, 13.677, 14.014], [6.819, 5.867, 14.077], [12.028, 1.71, 9.538], [0.601, 2.938, 11.678], [8.913, 13.907, 0.71], [5.678, 9.997, 11.352], [1.274, 13.406, 10.558], [6.024, 11.467, 0.722], [13.544, 13.635, 14.29], [0.604, 6.318, 9.753], [3.11, 12.429, 9.536], [13.76, 0.932, 8.14], [13.107, 10.536, 7.118], [6.071, 3.348, 2.24], [5.124, 3.716, 6.125], [13.005, 3.55, 10.743], [5.641, 11.985, 6.313], [11.456, 2.451, 0.76], [4.092, 8.711, 13.593], [1.79, 3.706, 7.745], [9.488, 3.027, 5.298], [4.137, 4.835, 2.835], [8.346, 1.523, 10.428], [11.061, 9.549, 6.721], [3.267, 9.661, 3.881], [11.728, 12.151, 4.071], [11.453, 1.022, 2.671], [5.262, 0.492, 4.471], [2.797, 5.316, 12.282], [9.317, 1.544, 3.517], [4.136, 0.877, 11.241], [2.128, 10.007, 12.872], [8.836, 13.963, 6.666], [7.719, 1.274, 14.172], [9.964, 9.624, 1.456], [3.15, 8.94, 8.558], [12.58, 0.086, 12.305], [14.294, 3.226, 5.112], [0.983, 0.406, 3.062], [10.833, 6.203, 9.286], [14.077, 6.214, 3.703], [11.001, 11.093, 12.112], [4.787, 2.216, 7.86], [10.689, 6.529, 5.535], [4.765, 13.502, 12.635], [6.766, 13.206, 9.829], [0.036, 11.472, 11.197], [13.518, 3.556, 0.812], [3.406, 12.014, 3.241], [1.051, 7.91, 8.145], [7.828, 8.11, 6.068], [1.083, 6.84, 0.433], [13.754, 6.43, 13.292], [8.865, 4.853, 0.513], [2.896, 4.664, 5.888], [12.847, 12.693, 6.003], [10.551, 6.325, 14.404], [4.196, 7.175, 11.835], [13.467, 11.657, 2.467], [2.382, 11.718, 7.407], [12.999, 1.485, 5.957], [12.451, 10.024, 13.65], [10.27, 13.446, 8.416], [6.458, 7.364, 4.336], [2.376, 11.476, 0.264], [8.053, 11.939, 14.138], [9.109, 2.226, 12.545], [7.776, 9.063, 12.169], [4.063, 3.815, 13.572], [9.698, 5.026, 10.931], [14.099, 7.801, 11.459], [13.077, 6.241, 5.822], [5.403, 2.733, 11.989], [4.51, 8.0, 6.84], [6.801, 5.371, 8.496], [2.152, 13.997, 6.465], [6.393, 9.501, 2.751], [7.973, 11.776, 6.217], [0.415, 8.913, 1.315], [6.662, 10.881, 9.398], [3.568, 3.68, 9.295], [9.846, 5.033, 4.016], [2.322, 3.518, 2.382], [5.12, 1.292, 2.202], [10.969, 7.531, 1.975], [11.128, 8.38, 10.136], [1.24, 9.428, 4.963], [7.206, 8.174, 14.25], [7.381, 5.614, 10.744], [8.572, 10.214, 3.241], [0.493, 2.181, 13.96], [9.76, 9.669, 8.705]]}}, "run_times": ["melt and quench on a learned NEP in LAMMPS, and an anneal on PET-MAD-S 1.6, 6 runs (100 atoms): 980 to 1,199 s each on 4 vCPUs (AMD EPYC, Intel Xeon).", "r²SCAN+rVV10 relaxation in VASP, 6 runs (100 atoms): 389 to 2,600 s each on 16 vCPUs (AMD EPYC, Intel Xeon).", "r²SCAN response to a field in VASP, 4 runs (100 atoms): 1,420 to 2,636 s each on 16 vCPUs (AMD EPYC, Intel Xeon).", "r²SCAN+rVV10 force constants in VASP, 4 runs (100 atoms): 351 to 512 s each on 16 vCPUs (AMD EPYC).", "r²SCAN+rVV10 elastic constants in VASP, 6 runs (100 atoms): 729 to 1,267 s each on 16 vCPUs (AMD EPYC).", "HSE06 levels in VASP, 4 runs (100 atoms): 146 to 219 s each on 16 vCPUs (AMD EPYC).", "r²SCAN optical spectrum in VASP, 4 runs (100 atoms): 452 to 950 s each on 16 vCPUs (AMD EPYC, Intel Xeon)."]}